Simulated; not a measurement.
{"formula": "Sr2ZrO4", "space_group": "Pbam", "property": "point defect", "of": {"defect": "Nb on Zr's site"}, "method": {"name": "r²SCAN supercell at one k-point, searched from several starting structures in PBEsol, relaxed in VASP, given its energies by single points in our DFT code, corrected for its size, and set against HSE06's band edges", "program": "VASP 6.6.1 for the supercells' structures, with our DFT code for their energies, our DFT code for the band edges and the permittivity, our DFT code for the search for higher spins, and pydefect 0.10.1 for the correction", "known_error": "Twenty donors' levels were 0.15 eV from measured ones on average, but the seven deeper than 0.1 eV were 0.4 off and the worst 1.4; formation energies were 0.5 eV off for Schottky and Frenkel pairs, nearly all in halides, and a like calculation of neutral oxygen vacancies was 0.8 eV off. All those tests but the oxygen vacancies' had VASP's energies for the supercells, and not our DFT code's. For those energies the cells weren't relaxed again in our DFT code, which would usually change the energies only slightly. A capture's relaxation and emission peak are more sensitive to that."}, "notes": ["Charges from +1 to −1 were calculated, in a supercell of 84 atoms whose images lie 11.8 Å apart. There, at one mean-value k-point, away from Γ, VASP relaxed eleven defect structures with PBEsol, and then, with r²SCAN, the best at each charge that the defect held. A relaxation stops, often at its first step in the second functional, once it is predicted to gain under 4 meV more in the first or 8 meV in the second, and that gain is counted. One that runs out of steps may have up to 50 meV left. The size correction (after Kumagai and Oba) uses a static permittivity of 12 to 50 by axis.", "Where Nb has a partly filled d or f shell, its levels are less sure, since r²SCAN misplaces such a shell.", "The remaining notes are on the crystal's structure and ground state.", "The gap in r²SCAN is typically 20 to 30% too narrow, by our tests."], "caution": "Some of these results are doubtful; see the notes after them.", "values": {"host_band_gap_eV": 5.11, "stable_charges": [1, 0, -1], "transition_levels": [{"charges": "+1/0", "above_valence_band_eV": 4.05, "below_conduction_band_eV": 1.06}, {"charges": "0/-1", "above_valence_band_eV": 4.92, "below_conduction_band_eV": 0.19}], "formation_energy_with_fermi_level_at_valence_band_top_eV": {"+1": -3.54, "0": 0.51, "-1": 5.43}, "formation_energy_with_fermi_level_in_mid_gap_eV": -0.99, "growth_for_these_energies": {"favours_the_defect": "most", "chemical_potentials_from_elements_at_0_K_eV": {"Nb": 0.0, "Zr": -2.39}, "in_equilibrium_with": ["the phases into which the crystal would decompose, in its place", "elemental Nb", "solid SrO from the Materials Project", "solid SrZrO₃ from the Materials Project", "solid Sr₆Nb₂O₁₁ from Alexandria"]}, "unpaired_electrons": {"+1": 0, "0": 1, "-1": null}, "capture_of_a_carrier": {"charge_before": 0, "captures": "hole", "zero_phonon_line_eV": 4.05, "relaxation_energy_eV": 1.29, "mean_phonon_energy_meV": 60, "huang_rhys_factor": 21.4, "classical_barrier_to_nonradiative_capture_eV": 1.47, "emission_peak_if_radiative_eV": 2.76, "emission_width_at_300_K_eV": 0.72}}, "structure": {"cell": {"a": 6.052, "b": 10.252, "c": 3.381}, "sites": [["Sr", "4g", 0.0669, 0.3204, 0], ["Zr", "2b", 0, 0, 0.5], ["O", "4g", 0.2146, 0.0458, 0], ["O", "4h", 0.1322, 0.8139, 0.5]], "relaxed_in": "r²SCAN", "starting_structure": "a calculated one from the Open Quantum Materials Database"}, "ground_state": {"method": "r²SCAN", "program": "our DFT code", "energy_above_hull_meV_per_atom": 30, "magnetic_order": "none"}, "notes_on_the_results": {"notes": ["Aligned by the mean electrostatic potential, HSE06's valence-band top lies 0.75 eV below r²SCAN's, and its conduction-band bottom 0.30 eV above r²SCAN's, whose gap is 4.06 eV with the supercell's settings. Unless it is said below, a deep level stays put while those edges move, so its depth changes by that edge's shift.", "The formation energies and levels are from single points in our DFT code with r²SCAN, at the same k-point, on the structures that VASP relaxed: the perfect cell's and the defect's at charges of +1, 0 and −1. The elements' energies are our DFT code's too, as the chemical potentials are. The structures, the spins, the orbitals that decide which states count and the relaxation that follows a capture are VASP's. So are r²SCAN's own gap and band edges above, and the energy by which the perfect crystal traps a carrier, which therefore compares only roughly with the energies here.", "At a charge of +1, it has 6 O at 1.99 to 2.09 Å, where Zr had 6 O at 2.07 to 2.18 Å. At a charge of 0, with one unpaired electron and 84% of the atoms' spin on one Nb, it has 6 O at 1.99 to 2.22 Å, where Zr had 6 O at 2.07 to 2.18 Å. At a charge of −1, with two unpaired electrons and 88% of the atoms' spin on one Nb, it has 6 O at 2.10 to 2.29 Å, where Zr had 6 O at 2.07 to 2.18 Å.", "These energies put the crystal 30 meV per atom above its competing phases of other formulas, which is within the functional's error, so it is taken as level with them, which narrows the chemical potentials' range or fixes them.", "Where a closed shell's last filled and first empty orbitals lay close in energy and were at least partly localised, our DFT code relaxed it in r²SCAN both without spin and as a triplet. For the charge of −1, where they lay 0.68 eV apart, the triplet was then relaxed in VASP too, and there it lies 0.12 eV lower than the closed shell, and so takes its place. So the spin at −1 is unsure in r²SCAN. No state with opposed spins and no net moment was sought.", "At a charge of 0 the defect can capture a hole from the valence-band top, which frees 4.05 eV. The atoms then move, by 1.8 amu^½ Å in mass-weighted distance, and give 1.29 eV to phonons, so the emission peaks at 2.76 eV. Of that relaxation, 0.40 eV is the correction for the cell's size, mostly for the ions' polarisation beyond it. The motion and its forces are only those within the cell. By the forces that set off that motion, the phonons' mean energy is 60 meV, and so the Huang–Rhys factor is 21. That makes the band 0.66 eV wide at half its height in the cold, and 0.72 eV at 300 K. The two states' parabolas cross 1.5 eV up, which is the classical barrier to capture without light. Any error in HSE06's gap passes into these energies. Stiff modes rule the phonons' mean energy, so the Huang–Rhys factor is a lower bound. This isn't the light of a transition within Nb's own d or f shells, which wasn't calculated. The hole is taken from its band's edge, though by this method it first traps itself in this crystal, by 0.61 eV, which would lower the zero-phonon line by as much. In our tests in GaN, this method's emission peaks were 0.15 to 0.9 eV too low.", "O₂ is taken as no richer than at 1000 K and 1 bar, and all else is at 0 K. With the Fermi level less than 3.54 eV above the valence-band top its energy is below zero, so it would form until it had pushed the Fermi level back.", "The level (0/−1) lies inside r²SCAN's own conduction band, and would leave the gap if it moved with that edge to HSE06's. By this method, the last electron at a charge of −1 is bound hardly more deeply, if at all, than one that traps itself in the perfect crystal, which gains 0.30 eV with its self-interaction avoided. So it may belong or pass to the host, and that charge may not be stable. Each charge's spin was chosen at a k-point that splits degenerate levels, and in PBEsol unless another came close there or a triplet was run as above, so a higher one may be the true one. Only the nearest neighbours are listed, so longer bonds may be left out. HSE06 often makes so wide a gap too narrow, by a few tenths of an eV or, in the widest, by over 2 eV, so levels may lie further from one edge or both than is given, and one just inside the true gap may be missed. The edges' error also passes into the formation energies of charged states, and of those with a shallow or localised carrier.", "The remaining notes are on the crystal's structure and ground state.", "Another structure of this formula, one built by analogy in space group P4_2/ncm, lies 15 meV per atom below the crystal."]}, "run_times": {"this_property": ["Our DFT code, r²SCAN single point (14 atoms, 48 k-points): 11 s on 4 vCPUs (AMD EPYC).", "Our DFT code, HSE06 single point with band energies (14 atoms, 30 k-points, bands at 3 k-points): 43 s on 16 vCPUs (AMD EPYC).", "Our DFT code, r²SCAN single point with band energies (14 atoms, 135 k-points, bands at 4 k-points): 17 s on 4 vCPUs (AMD EPYC).", "Our DFT code, r²SCAN DFPT Γ-point phonons, permittivity and Born charges with their ground state (14 atoms, 48 k-points, further k-points of its own for the field's response): 21 s on 16 vCPUs (AMD EPYC).", "pydefect, finite-size charge corrections, 14 runs: 2 to 4 s each on 4 vCPUs (AMD EPYC), summing to 44 s.", "Our DFT code, r²SCAN relaxation of a supercell's atoms, to compare its spins, 2 runs (84 atoms, 1 k-point): 2.9 min (3 steps) and 8.7 min (spin-polarised, 4 steps) on 4 vCPUs (Intel Xeon).", "Our DFT code, r²SCAN single point, 4 runs (84 atoms, 1 k-point): from 40 s (spin-polarised) to 82 s (spin-polarised, charged cell) on 4 vCPUs (Intel Xeon), summing to 4.4 min.", "Its runs, timed or not, include those on the perfect crystal, and any on an element, but not those behind its hull of competing phases."]}}